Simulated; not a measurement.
{"material": "amorphous Al₆₀La₂₅Hf₁₅ oxide", "family": "amorphous high-κ oxides", "design": {"base": "Al", "second": "La", "second_percent": 25, "third": "Hf", "third_percent": 15, "fourth": null, "fourth_percent": 0, "nitrogen": 0}, "nominal_atomic_percent": {"Al": 23.3, "Hf": 5.83, "La": 9.71, "O": 61.17}, "method": "One cell of this glass, which learned potentials quenched from the melt and DFT then relaxed. One cell's values scatter about the glass's. Springs kept the hot anions from pairing. So fast a quench leaves more disorder than a real glass has, and the composition may really crystallise or unmix. VASP then calculated the cells in r²SCAN+rVV10 at one k-point, without spin. A cell counts as relaxed if no force is over 0.15 eV/Å. A learned potential proposes how the ions follow a strain or a field, and directions in which it slides are pinned. That can leave one cell's modulus a fifth too high. The moduli are Voigt's averages, an upper bound. Neighbours are counted within 1.32 times the cation's usual distance to its three nearest anions, and their means are over the cations. The mean bond length averages each kind of bond's median. The formation energy is from the elements' crystals and molecules, whose runs had their own cutoff and k-meshes, with no correction. The electrons' responses are plain r²SCAN's. The spectrum is of independent electrons on a finer mesh, with the empty bands raised by HSE06's shift. Tauc's line is fitted where α is 30,000 to 200,000 per cm, and no gap is given where it ends well below the cells' lowest transitions. The index is at 633 nm, from ε∞ in a finite field, with that spectrum's dispersion.", "check_against_measurements": {"summary": "Against measurements on dense films and bulk glasses of oxides and oxynitrides, this method's mean error, and its root-mean-square error in a change, were: density 1% low and 5% (45 cases); Young's modulus 18% low and 21% (29 cases); index 1% high and 3% (34 cases); dielectric constant κ 3% low and 37% (76 cases); Tauc gap 13% low and 23% (31 cases, and 1 with no value). Over amorphous materials of all sorts, they were 1% high and 2% for 50 bond lengths, and 1% high and 13% for 53 coordination numbers. No formation energy or thermal conductivity was compared.", "properties": {"density": {"bar": "met", "least_change_taken_as_resolved": "12%"}, "Young's modulus": {"bar": "missed, with an error in a change of 21% (23% among films), against a bar of 11% and 64% for predicting no change", "least_change_taken_as_resolved": "26%"}, "refractive index": {"bar": "missed, with an error in a change of 4.1% among films, against a bar of 3.5% and 19% for predicting no change", "least_change_taken_as_resolved": "7%"}, "dielectric constant κ": {"bar": "missed, with an error in a change of 37% (45% among films), against a bar of 15% and 90% for predicting no change", "least_change_taken_as_resolved": "57%"}, "Tauc gap": {"bar": "missed, with an error in a change of 23%, against a bar of 9% and 39% for predicting no change", "least_change_taken_as_resolved": "26%"}, "mean bond length": {"bar": "missed, with an error in a change of 2.7% among films, against a bar of 2% and 22% for predicting no change", "least_change_taken_as_resolved": "4%"}, "mean coordination number": {"bar": "missed, with an error in a change of 13% (15% among films), against a bar of 10% and 69% for predicting no change", "least_change_taken_as_resolved": "17%"}}}, "atoms_in_the_cell": {"Al": 24, "Hf": 6, "La": 10, "O": 63}, "density_g_per_cm3": 5.011, "youngs_modulus_gpa": 84.367, "mean_coordination": 5.175, "mean_bond_length_angstrom": 2.082, "formation_energy_ev_per_atom": -3.442, "bulk_modulus_gpa": 82.27, "shear_modulus_gpa": 31.739, "failures": [], "structure_from_the_learned_potential": {"cubic_cell_side_angstrom": 11.094, "positions_angstrom": {"Al": [[0.959, 4.364, 4.65], [2.711, 2.936, 6.039], [5.574, 2.325, 5.461], [8.616, 10.272, 9.186], [3.838, 7.164, 11.065], [5.55, 10.374, 4.294], [7.263, 4.638, 1.817], [8.425, 10.199, 1.153], [10.162, 2.556, 6.269], [1.925, 2.763, 2.271], [5.616, 9.744, 7.311], [8.502, 3.733, 7.919], [10.803, 0.472, 10.975], [0.232, 0.064, 7.8], [0.504, 1.231, 4.056], [5.191, 10.627, 1.195], [4.712, 2.558, 8.388], [7.534, 7.535, 8.056], [5.139, 7.723, 5.603], [4.564, 4.813, 3.834], [6.358, 4.913, 9.61], [4.444, 1.776, 2.826], [7.328, 1.073, 7.589], [4.41, 8.083, 2.855]], "Hf": [[1.214, 6.308, 9.94], [7.257, 5.046, 4.994], [8.26, 1.558, 3.552], [2.251, 10.413, 2.111], [9.601, 7.262, 2.887], [1.805, 6.435, 2.646]], "La": [[7.261, 1.955, 11.057], [3.487, 5.777, 7.485], [10.331, 6.06, 6.505], [7.065, 7.558, 0.161], [1.646, 8.81, 5.372], [8.919, 9.723, 5.64], [2.786, 10.178, 9.405], [10.429, 3.943, 1.242], [3.901, 3.958, 0.079], [0.796, 2.987, 9.199]], "O": [[8.0, 4.976, 6.81], [7.131, 10.567, 6.934], [8.715, 0.609, 1.917], [7.436, 6.247, 9.232], [8.409, 5.933, 1.557], [3.125, 2.38, 7.635], [2.696, 7.88, 9.943], [5.02, 6.183, 10.247], [9.423, 10.423, 10.772], [0.33, 1.61, 7.004], [1.687, 2.445, 4.688], [10.919, 4.989, 10.368], [1.252, 10.739, 3.953], [5.741, 8.282, 4.032], [4.297, 3.562, 5.3], [8.8, 7.752, 6.882], [9.897, 1.227, 4.754], [2.848, 1.232, 2.395], [6.397, 4.336, 0.322], [3.594, 10.4, 0.504], [0.772, 10.635, 0.919], [2.531, 8.436, 2.856], [2.396, 4.847, 9.381], [1.411, 10.012, 7.26], [2.574, 6.129, 0.723], [7.664, 0.658, 9.223], [4.79, 10.26, 8.684], [5.595, 1.242, 1.64], [6.749, 10.092, 0.617], [6.022, 7.967, 7.179], [10.238, 3.882, 7.743], [4.575, 10.071, 2.81], [5.5, 5.896, 5.424], [0.035, 6.73, 1.742], [1.801, 3.119, 0.531], [4.953, 1.108, 4.384], [10.42, 3.883, 5.1], [8.643, 8.641, 1.861], [8.195, 3.172, 2.178], [3.944, 3.485, 2.655], [7.54, 3.535, 9.3], [0.892, 6.753, 8.057], [8.708, 6.141, 4.316], [0.845, 6.249, 4.494], [3.428, 7.51, 6.018], [10.17, 2.128, 10.873], [6.203, 4.905, 3.156], [7.27, 10.987, 4.171], [7.077, 2.933, 4.765], [8.547, 2.175, 6.985], [0.266, 2.08, 2.546], [1.903, 4.495, 6.191], [4.879, 7.912, 1.167], [0.683, 0.504, 9.461], [3.796, 6.299, 3.28], [7.738, 8.785, 9.291], [1.423, 4.402, 2.901], [5.089, 4.292, 8.485], [4.861, 2.115, 10.053], [10.343, 8.452, 4.36], [4.781, 9.778, 5.768], [9.728, 10.458, 7.819], [5.814, 1.887, 7.143]]}}, "structure_relaxed_by_dft": {"cubic_cell_side_angstrom": 11.09, "positions_angstrom": {"Al": [[0.967, 4.347, 4.646], [2.697, 2.907, 6.048], [5.569, 2.323, 5.462], [8.626, 10.273, 9.179], [3.833, 7.16, 11.055], [5.547, 10.382, 4.294], [7.252, 4.63, 1.824], [8.428, 10.202, 1.145], [10.158, 2.561, 6.262], [1.929, 2.755, 2.264], [5.616, 9.748, 7.304], [8.497, 3.739, 7.915], [10.805, 0.488, 10.984], [0.242, 0.082, 7.804], [0.504, 1.228, 4.049], [5.193, 10.621, 1.203], [4.715, 2.544, 8.392], [7.531, 7.533, 8.052], [5.136, 7.723, 5.604], [4.558, 4.806, 3.843], [6.356, 4.908, 9.611], [4.44, 1.779, 2.832], [7.332, 1.073, 7.574], [4.408, 8.068, 2.859]], "Hf": [[1.212, 6.326, 9.926], [7.243, 5.039, 5.0], [8.264, 1.568, 3.553], [2.255, 10.405, 2.118], [9.573, 7.249, 2.876], [1.804, 6.429, 2.654]], "La": [[7.25, 1.939, 11.051], [3.496, 5.75, 7.467], [10.323, 6.062, 6.472], [7.057, 7.554, 0.158], [1.65, 8.806, 5.384], [8.92, 9.725, 5.623], [2.796, 10.194, 9.412], [10.435, 3.953, 1.245], [3.895, 3.959, 0.078], [0.787, 3.011, 9.189]], "O": [[7.985, 4.983, 6.814], [7.128, 10.56, 6.921], [8.712, 0.613, 1.916], [7.43, 6.247, 9.232], [8.381, 5.945, 1.561], [3.125, 2.37, 7.648], [2.712, 7.883, 9.917], [5.016, 6.17, 10.247], [9.43, 10.431, 10.765], [0.341, 1.628, 7.006], [1.685, 2.446, 4.677], [10.915, 5.006, 10.354], [1.266, 10.737, 3.957], [5.747, 8.267, 4.029], [4.286, 3.556, 5.302], [8.79, 7.754, 6.869], [9.899, 1.215, 4.758], [2.851, 1.227, 2.391], [6.394, 4.33, 0.326], [3.596, 10.391, 0.511], [0.768, 10.639, 0.934], [2.532, 8.427, 2.864], [2.393, 4.853, 9.379], [1.419, 10.023, 7.261], [2.555, 6.144, 0.716], [7.673, 0.661, 9.207], [4.794, 10.297, 8.667], [5.602, 1.236, 1.658], [6.749, 10.089, 0.609], [6.01, 7.968, 7.19], [10.231, 3.893, 7.723], [4.574, 10.06, 2.813], [5.482, 5.892, 5.434], [0.022, 6.704, 1.758], [1.803, 3.108, 0.521], [4.933, 1.103, 4.394], [10.414, 3.871, 5.079], [8.642, 8.649, 1.858], [8.204, 3.18, 2.184], [3.932, 3.485, 2.653], [7.53, 3.53, 9.294], [0.878, 6.754, 8.04], [8.699, 6.121, 4.31], [0.869, 6.23, 4.502], [3.423, 7.506, 6.01], [10.168, 2.143, 10.865], [6.195, 4.889, 3.163], [7.263, 10.998, 4.17], [7.073, 2.924, 4.76], [8.544, 2.182, 6.974], [0.265, 2.077, 2.54], [1.897, 4.474, 6.2], [4.872, 7.9, 1.167], [0.693, 0.512, 9.468], [3.799, 6.292, 3.277], [7.755, 8.783, 9.284], [1.428, 4.394, 2.894], [5.091, 4.278, 8.489], [4.869, 2.115, 10.063], [10.334, 8.419, 4.372], [4.784, 9.761, 5.76], [9.734, 10.469, 7.81], [5.817, 1.889, 7.143]]}}, "run_times": ["melt and quench on the learned potential PET-MAD-S 1.6 (with VASP's single points, to correct its pressure), 6 runs (103 atoms): 7,351 to 11,775 s each on 4 vCPUs (AMD EPYC).", "r²SCAN+rVV10 relaxation in VASP, 6 runs (103 atoms): 482 to 3,006 s each on 16 vCPUs (AMD EPYC).", "r²SCAN response to a field in VASP, 4 runs (103 atoms): 1,612 to 2,923 s each on 16 vCPUs (AMD EPYC).", "r²SCAN+rVV10 force constants in VASP, 4 runs (103 atoms): 863 to 1,323 s each on 16 vCPUs (AMD EPYC, Intel Xeon).", "r²SCAN+rVV10 elastic constants in VASP, 6 runs (103 atoms): 972 to 3,321 s each on 16 vCPUs (AMD EPYC, Intel Xeon).", "HSE06 levels in VASP, 4 runs (103 atoms): 171 to 301 s each on 16 vCPUs (AMD EPYC, Intel Xeon).", "r²SCAN optical spectrum in VASP, 4 runs (103 atoms): 821 to 1,273 s each on 16 vCPUs (AMD EPYC, Intel Xeon)."]}